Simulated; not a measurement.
{"formula": "C2H7CeO8S", "space_group": "P-1", "property": "band gap and magnetic moments under pressure", "method": {"name": "r²SCAN+rVV10, from cells of slightly less and more volume with the shape and atoms relaxed, at 0 K", "program": "dft", "known_error": "In our tests of r²SCAN on nine mostly stiff crystals without moments, the gap's dE/d ln V was on average 1.0 eV from the measured one and its dE/dP 7 meV per GPa, though a soft crystal's error per GPa can be many times that, and those tests say nothing of a magnet's slopes."}, "notes": ["Its molecules, chains or layers are only weakly bound to one another, so the modulus, and any slope per GPa, is rough.", "The remaining notes are on the crystal's structure and ground state.", "r²SCAN leaves the 4f electron of trivalent Ce at the Fermi level, which can make an insulator a metal. A partly filled 4f shell has several states in r²SCAN, and a calculation can end in one that is up to 0.1 eV per atom above the lowest.", "r²SCAN+rVV10 can choose the wrong magnetic order, or give one to a crystal that really has none."], "caution": "Some of these results are doubtful; see the notes after them.", "values": {"gap_slope_with_pressure_meV_per_GPa": -4.0, "gap_slope_with_log_volume_eV": 0.18, "least_direct_gap_slope_with_log_volume_eV": 0.12, "log_moment_slope_with_log_volume": 0.02, "hydrostatic_bulk_modulus_GPa": 46.0}, "structure": {"cell": {"a": 6.809, "b": 6.959, "c": 8.677, "alpha": 111.6, "beta": 89.48, "gamma": 107.33}, "sites": [["Ce", "2i", 0.1216, 0.3542, 0.1343], ["H", "2i", 0.0724, 0.9805, 0.7046], ["H", "2i", 0.1117, 0.1992, 0.43], ["H", "2i", 0.1803, 0.6927, 0.5103], ["H", "2i", 0.4042, 0.6893, 0.4542], ["H", "2i", 0.437, 0.958, 0.3378], ["H", "2i", 0.4211, 0.0571, 0.8339], ["H", "2i", 0.5001, 0.1769, 0.2633], ["C", "2i", 0.2643, 0.886, 0.1116], ["C", "2i", 0.4566, 0.0021, 0.2292], ["O", "2i", -0.0004, 0.1769, 0.3475], ["O", "2i", 0.1617, 0.5207, 0.7298], ["O", "2i", 0.1762, 0.6847, 0.0767], ["O", "2i", 0.1869, 0.9833, 0.0418], ["O", "2i", 0.2059, 0.2576, 0.8375], ["O", "2i", 0.2561, 0.635, 0.4175], ["O", "2i", 0.3168, 0.2504, 0.5709], ["O", "2i", 0.4966, 0.4553, 0.1739], ["S", "2i", 0.2972, 0.3945, 0.7407]], "relaxed_in": "r²SCAN+rVV10", "starting_structure": "a measured one from the Crystallography Open Database"}, "ground_state": {"method": "r²SCAN+rVV10", "program": "dft", "energy_above_hull_meV_per_atom": 34, "band_gap_eV": 1.01, "magnetic_order": "ferromagnetic", "kind_of_order_is_decided_in_this_method": false}, "notes_on_the_results": {"notes": ["With 2% less and more volume (steps of 0.02 in ln V), and the shape and atoms relaxed, in the same magnetic order, the pressure changes by +0.98 and −0.86 GPa, which is a bulk modulus of 46.0 GPa. Each 1% of volume changes a by 0.17%, b by 0.30% and c by 0.51%, and the angles too.", "The r²SCAN+rVV10 gap changes by −4 meV when squeezed and by +3 meV when stretched, so dE/d ln V is 0.18 eV and dE/dP is −4.0 meV per GPa.", "The least direct gap changes by −3 meV when squeezed and by +2 meV when stretched, so its dE/d ln V is 0.12 eV and its dE/dP is −2.7 meV per GPa.", "The integral of the spin density's size, which is 0.06 μB per atom, changes by −0.03% when squeezed and by +0.03% when stretched, so d ln m/d ln V is 0.02. The net moment doesn't change.", "A slope of under 1 eV in the volume is within the method's error, so even its sign is unsure.", "The remaining notes are on the crystal's structure and ground state.", "The magnetic order is undecided, since the lowest states are too close to rank with confidence.", "The magnetic order is in doubt, since the runs that ranked the orders may have filled the orbitals differently.", "Beside the open 4f shell of trivalent Ce, the gap in r²SCAN+rVV10 usually opens at the 4f levels, and one of this size was typically a third of HSE06's in our tests."]}, "run_times": {"this_property": ["r²SCAN+rVV10 relaxation in a fixed cell, with its SCF unconverged, 11 runs (38 atoms, 120 k-points, spin-polarised): 4.8 to 5.7 min each on 16 vCPUs (AMD EPYC), summing to 58 min.", "r²SCAN+rVV10 relaxation in a fixed cell, 11 runs (38 atoms, 120 k-points, spin-polarised): from 5.3 min (1 step) to 29 min (16 steps) on 32 vCPUs (AMD EPYC), summing to 2.9 h.", "r²SCAN+rVV10 single point with band energies, 3 runs (38 atoms, 120 k-points, spin-polarised): from 50 s to 63 s (both of those: bands at 75 k-points) on 16 vCPUs (AMD EPYC), summing to 2.8 min.", "Together these used 108 vCPU-hours."]}}